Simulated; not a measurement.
{"formula": "Sc4FeRh3", "space_group": "I4/mmm", "property": "relaxed structure and formation energy", "method": {"name": "r²SCAN", "program": "dft", "known_error": "On magnetic metals in our tests, it missed measured formation enthalpies by 0.08 eV per atom and volumes by 2% on average. Its competing phases and elements may have used any of our builds. Put on one zero, their energies agreed within 0.13 meV per atom in nine of ten, but about one magnetic run in fifty ended in another state."}, "notes": ["A learned potential took the relaxation's first steps, and DFT finished it. No distortion of lower symmetry was looked for, except any that an order of spins or orbitals brings, so the crystal may be unstable against one.", "The hull is built from a list of measured and predicted phases of these elements, in the same method. Most of those were relaxed by a learned potential and then loosely by DFT, which in a few left the potential's cell as it was.", "In our tests the cohesive energies of 22 transition metals missed by 0.4 eV per atom on average, and a compound carries its elements' errors in proportion.", "The states at the Fermi level are averaged over about 0.1 eV.", "A label such as Rh1 counts that element's sites, in the structure's order.", "The formation energy is relative to hcp Sc (ferromagnetic in r²SCAN, unlike the real metal; the moments lower that metal by about 40 meV per Sc atom), ferromagnetic bcc Fe and fcc Rh.", "Our list of phases has no other structure of this formula, so none was compared.", "r²SCAN puts the magnetic metals Cr, Fe and Co too low in energy beside many of their compounds, so one that has been made can seem unstable, most of all where that element is among its competing phases. In our tests, the formation energies of CoSb, Co₂P, Zr₂Co, HfCo₂, FeGe, FeSi and Cr₃Si lay about 0.1 to 0.2 eV per atom above measured ones, but those of Pt's alloys with Cr or Fe (CrPt₃, FePt, FePt₃ and Fe₃Pt) lay about as far below.", "r²SCAN can give a metal moments that are too large, or that the real one lacks, and can choose the wrong order."], "caution": "Some of these results are doubtful; see the notes after them.", "values": {"formation_energy_eV_per_atom": -0.77, "energy_above_hull_meV_per_atom": 70, "cohesive_energy_eV_per_atom": 5.41, "band_gap_eV": 0.0, "states_at_fermi_level_per_eV_per_atom": 0.3, "unenhanced_sommerfeld_coefficient_mJ_per_K2_per_mol_of_atoms": 0.7, "density_g_per_cm3": 6.82, "volume_Å3_per_atom": 16.58, "magnetic_order": "antiferromagnetic", "kind_of_order_is_decided_in_this_method": false, "net_moment_μB_per_formula_unit": 0.0, "dimensions_of_bonding": 3, "is_polar": false, "nearest_neighbours_Å": {"Sc–Rh": 2.77, "Sc–Fe": 2.78}, "neighbours": {"Sc": "6 Rh (2 at 2.77, 2 at 2.78 and 2 at 2.80 Å), 2 Fe at 2.78 Å and 6 Sc (1 at 3.17, 1 at 3.20 and 4 at 3.23 Å)", "Fe": "8 Sc at 2.78 Å and 6 Rh (2 at 3.16 and 4 at 3.23 Å)", "Rh1": "8 Sc at 2.78 Å, 2 Rh at 3.21 Å and 4 Fe at 3.23 Å", "Rh2": "8 Sc (4 at 2.77 and 4 at 2.80 Å), 1 Fe at 3.16 Å and 5 Rh (1 at 3.21 and 4 at 3.23 Å)"}, "lowest_mixture_of_other_formulas": [{"formula": "ScRh", "space_group": "Pm-3m", "share_of_atoms": 0.679, "formation_energy_eV_per_atom": -1.075, "structure_is_from": "the Materials Project"}, {"formula": "ScFe2", "space_group": "Fd-3m", "share_of_atoms": 0.188, "formation_energy_eV_per_atom": -0.164, "structure_is_from": "the Materials Project"}, {"formula": "Sc11Rh4", "space_group": "Fm-3m", "share_of_atoms": 0.134, "formation_energy_eV_per_atom": -0.601, "structure_is_by_analogy": true}], "energy_above_that_mixture_meV_per_atom": 70}, "structure": {"cell": {"a": 4.561, "c": 12.748}, "sites": [["Sc", "8g", 0, 0.5, 0.1243], ["Fe", "2a", 0, 0, 0], ["Rh", "2b", 0, 0, 0.5], ["Rh", "4e", 0, 0, 0.248]], "relaxed_in": "r²SCAN", "before_relaxation": {"source": "a calculated one from the Alexandria database", "space_group": "I4/mmm", "cell": {"a": 4.519, "c": 12.831}, "sites": [["Sc", "8g", 0, 0.5, 0.1221], ["Fe", "2a", 0, 0, 0], ["Rh", "2b", 0, 0, 0.5], ["Rh", "4e", 0, 0, 0.249]]}}, "notes_on_the_results": {"notes": ["The magnetic order is undecided, since the lowest states are too close to rank with confidence.", "The pattern of the opposed spins is in doubt, since the order that was lowest in rougher runs seems to lack a change of structure by which the ground state gained.", "In its magnetic order, a distortion strains the crystal by up to 1.5%, which is averaged out in the structure that is given.", "It has no gap, as the valence and conduction bands overlap, by at least 0.61 eV."]}, "run_times": {"relaxation_and_ground_state": ["The learned potential PET-OMat, first guess at the structure, which DFT may not use (8 atoms): 11 s on 4 vCPUs (AMD EPYC).", "r²SCAN single point, 10 runs: from 6 s (8 atoms, 243 k-points, light settings) to 43 s (8 atoms, 800 k-points, spin-polarised) on 4 vCPUs (AMD EPYC), summing to 3.6 min.", "r²SCAN single point, 8 runs (16 atoms, spin-polarised): from 15 s (128 k-points, light settings) to 74 s (392 k-points) on 16 vCPUs (AMD EPYC), summing to 4.5 min.", "r²SCAN relaxation, 7 runs (spin-polarised): from 10 s (8 atoms, 256 k-points, 4 steps) to 2.1 min (16 atoms, 392 k-points, 6 steps) on 16 vCPUs (AMD EPYC), summing to 5.4 min.", "r²SCAN single point, 4 runs (spin-polarised, light settings): from 26 s (8 atoms, 243 k-points) to 59 s (16 atoms, 128 k-points) on 4 vCPUs (AMD EPYC), summing to 2.4 min.", "r²SCAN single point, 2 runs (16 atoms, 320 k-points, spin-polarised): 2.9 to 4.1 min each on 16 vCPUs (AMD EPYC).", "r²SCAN relaxation (16 atoms, 128 k-points, spin-polarised, 4 steps): 5.5 min on 16 vCPUs (AMD EPYC).", "r²SCAN relaxation, 3 runs (spin-polarised): from 27 s (8 atoms, 256 k-points, 5 steps) to 5.7 min (16 atoms, 128 k-points, 7 steps) on 4 vCPUs (Intel Xeon), summing to 9.3 min.", "r²SCAN relaxation, 2 runs (16 atoms, 320 k-points, spin-polarised, 4 steps): 35 s to 1.8 min each on 16 vCPUs (Intel Xeon).", "r²SCAN single point, 7 runs (spin-polarised): from 9 s (8 atoms, 75 k-points) to 7.0 min (16 atoms, 128 k-points, light settings) on 4 vCPUs (Intel Xeon), summing to 22 min.", "r²SCAN single point with band energies, 3 runs (16 atoms, 320 k-points, spin-polarised): from 2.0 min (bands at 20 k-points) to 7.6 min (bands at 168 k-points) on 4 vCPUs (Intel Xeon), summing to 13 min.", "Together these used 10 vCPU-hours."]}}